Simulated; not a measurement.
{"formula": "Zn2VN3", "space_group": "Cmc2_1", "property": "point defect", "of": {"defect": "Ho on Zn's site"}, "method": {"name": "HSE06 supercell at one k-point, with the atoms held where r²SCAN left them after a search in PBEsol, and corrected for its size, with the 4f electrons of Ho held in the core, as many as Ho³⁺ has", "program": "VASP 6.6.1, with our DFT code for the band gap and the permittivities, and pydefect 0.10.1 for the correction", "known_error": "This sort of defect wasn't checked systematically, but donors' levels deeper than 0.1 eV were 0.3 eV from measured ones on average, and anion vacancies' 0.5 eV; any level at which the 4f shell of Ho gains or loses an electron is missing, and so is any charge that needs one."}, "notes": ["Charges from +1 to −1 were calculated, in a supercell of 72 atoms whose images lie 9.5 Å apart. There, at one mean-value k-point, away from Γ, VASP relaxed eight defect structures with PBEsol, and then, with r²SCAN, the best at each charge that the defect held. A relaxation stops, often at its first step in the second functional, once it is predicted to gain under 4 meV more in the first or 8 meV in the second, and that gain is counted. One that runs out of steps may have up to 50 meV left. The size correction (after Kumagai and Oba) uses a static permittivity of 14.6 to 17.3 by axis.", "Only the nearest neighbours are listed, so longer bonds may be left out.", "The remaining notes are on the crystal's structure and ground state.", "The gap in r²SCAN is typically 20 to 30% too narrow, by our tests."], "caution": "Some of these results are doubtful; see the notes after them.", "values": {"host_band_gap_eV": 2.35, "stable_charges": [1, 0], "further_charges_may_be_stable": true, "transition_levels": [{"charges": "+1/0", "above_valence_band_eV": 2.27, "below_conduction_band_eV": 0.08}]}, "structure": {"cell": {"a": 9.475, "b": 5.555, "c": 5.225}, "sites": [["Zn", "8b", 0.1665, 0.1642, 0], ["V", "4a", 0, 0.337, 0.4885], ["N", "4a", 0, 0.3548, 0.8453], ["N", "8b", 0.1524, 0.1803, 0.3869]], "relaxed_in": "r²SCAN", "starting_structure": "a calculated one from the Materials Project"}, "ground_state": {"method": "r²SCAN", "program": "our DFT code", "energy_above_hull_meV_per_atom": 0, "magnetic_order": "none"}, "notes_on_the_results": {"notes": ["VASP then ran HSE06 on two of the defect's structures and on the perfect cell, with the atoms held. Those are the states that were stable in r²SCAN or might become so, and the hybrid hasn't tested any other charge. The valence-band top is the perfect cell's highest level, moved by r²SCAN's step from its k-point to the true top, and the gap of 2.3 eV is HSE06's by our DFT code.", "As the Fermi level rises through the gap, the defect's charge goes from +1 to 0. (+1/0) lies 2.27 eV above the valence-band top and 0.08 eV below the conduction-band bottom. No negative state was found to be stable in the gap.", "Counting from the valence-band top, the study from r²SCAN's energies, in the same gap, has (+1/0) shallow, about 0.042 eV from the conduction-band bottom by a hydrogen-like model.", "At a charge of +1, it has 4 N at 2.18 to 2.23 Å, where Zn had 4 N at 2.01 to 2.06 Å. At a charge of 0, with one unpaired electron and 56% of the atoms' spin on one V, it has 4 N at 2.17 to 2.23 Å, where Zn had 4 N at 2.01 to 2.06 Å.", "At a charge of 0, HSE06 leaves a force of 1.7 eV/Å, net of any in the perfect cell, on an atom, so that state might gain up to some tenths of an eV by relaxing.", "The 4f electrons of Ho are held in the core, so any band edge, level or trapping that they would bring is left out. At a charge of −1 the extra electrons spread widely from each of the search's usual starting structures that settled in PBEsol, whose conduction band lies too low. So three distorted starting structures were relaxed again at a k-point where that band lies 0.26 eV higher. None gave a settled structure with those electrons localised in the gap. A DX centre isn't ruled out."]}, "run_times": {"this_property": ["Our DFT code, r²SCAN single point (12 atoms, 72 k-points): 14 s on 4 vCPUs (Intel Xeon).", "Our DFT code, HSE06 single point with band energies (12 atoms, 5×5×5 k-mesh, bands at 5 k-points): 86 s on 16 vCPUs (AMD EPYC).", "Our DFT code, r²SCAN single point with band energies (12 atoms, 126 k-points, bands at 4 k-points): 11 s on 4 vCPUs (Intel Xeon 6975P-C).", "Our DFT code, r²SCAN DFPT Γ-point phonons, permittivity and Born charges with their ground state (12 atoms, 5×5×5 k-mesh, further k-points of its own for the field's response): 2.1 min on 4 vCPUs (Intel Xeon 6975P-C).", "pydefect, finite-size charge corrections, 11 runs: 2 to 4 s each on 4 vCPUs, summing to 25 s.", "Its runs, timed or not, include those on the perfect crystal, and the semilocal search for the defect's structures."]}}